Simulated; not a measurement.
{"formula": "Sc3PdGa3Ge2", "space_group": "P-62m", "property": "electric field gradients and quadrupole couplings", "method": {"name": "r²SCAN", "program": "our DFT code", "known_error": "In our tests on 74 crystals, 83 quadrupole couplings of various elements lay typically 10% from the measured ones, and within 25% four times in five, though small ones can be far off."}, "notes": ["The gradients are for atoms at rest. Vzz is the tensor's principal value of largest size. A coupling is the size of eQVzz/h, for the isotope's tabulated quadrupole moment Q (Stone, IAEA, INDC(NDS)-0833, 2021).", "The gradient at Pd is what is left of large parts that cancel. In our repeats of gradients over 0.3 × 10²¹ V/m² that passed our other checks, our DFT code's and VASP's sizes differed by over a quarter at 3 of 36 sites of Pd and 12 of 55 of Pt."], "caution": "Some of these results are doubtful; see the notes after them.", "structure": {"cell": {"a": 6.682, "c": 4.053}, "sites": [["Sc", "3f", 0.4174, 0, 0], ["Pd", "1a", 0, 0, 0], ["Ga", "3g", 0.7577, 0, 0.5], ["Ge", "2d", "1/3", "2/3", 0.5]], "relaxed_in": "r²SCAN", "starting_structure": "a calculated one from the Alexandria database"}, "values": {"sites": {"Sc": {"Vzz_1e21_V_per_m2": -0.67, "asymmetry": 0.11, "isotope": "45Sc", "quadrupole_coupling_size_MHz": 3.57, "highest_NQR_line_MHz": 0.764}, "Pd": {"Vzz_1e21_V_per_m2": -0.21, "asymmetry": 0.0, "isotope": "105Pd", "quadrupole_coupling_size_MHz": 3.39, "highest_NQR_line_MHz": 1.02}, "Ga": {"Vzz_1e21_V_per_m2": -6.09, "asymmetry": 0.14, "Vzz_axis": "along c", "isotope": "69Ga", "quadrupole_coupling_size_MHz": 25.2, "highest_NQR_line_MHz": 12.6}, "Ge": {"Vzz_1e21_V_per_m2": -9.64, "asymmetry": 0.0, "isotope": "73Ge", "quadrupole_coupling_size_MHz": 45.7, "highest_NQR_line_MHz": 7.61}}}, "ground_state": {"method": "r²SCAN", "program": "our DFT code", "energy_above_hull_meV_per_atom": 0, "magnetic_order": "none"}, "notes_on_the_results": {"notes": ["By Löwdin's projections, Ga's p orbital along the axis of Vzz holds 0.97 electrons, and the two across it 0.72 each on average. These counts move charge from anions to cations, so they compare only between sites with like neighbours, and to about 0.03 electron. In our tests such counts followed large changes of a gradient, but not always those of about 10%.", "At Sc, Pd and Ge, a coarser mesh of k-points may change the gradient by up to a quarter, or by 0.04 × 10²¹ V/m² where it is small."]}, "run_times": {"this_property": ["Our DFT code, r²SCAN single point with electric field gradients (9 atoms, 2,880 k-points): 19 s on 16 vCPUs (AMD EPYC).", "Our DFT code, r²SCAN single point with electric field gradients (9 atoms, 1,600 k-points): 56 s on 4 vCPUs (AMD EPYC).", "Our DFT code, r²SCAN single point (9 atoms, 768 k-points): 46 s on 4 vCPUs (AMD EPYC).", "Together these used 12 vCPU-minutes."]}}